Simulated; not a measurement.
{"step": "Al(CH3CH(CH2)CH3)2I* → Al(CH3CH(CH2)CH3)I* + CH3CH(CH2)CH3*", "abbreviations": {"CH3CH(CH2)CH3": "isobutyl, C4H9"}, "face": "η₂-CuAl(001)", "about": "Part of a network of reactions for the thermal atomic layer deposition of CuAl on itself. The slab was cut from the crystal at rev-vdW-DF2's lattice (a = 12.064, b = 4.085, c = 6.914 Å), and is 11.3 Å thick, with its lowest 70% of atoms held and Al and Cu outermost. That cell is monoclinic, with β = 124.9°. In rev-vdW-DF2 it had the lowest surface energy of 43 endings of 6 low-index faces that aren't polar, each in its smallest cell, at chemical potentials midway between those of the film's equilibria with its two neighbouring solids. In rev-vdW-DF2's tests of this slab with Cl, CO and an adatom, a finer k-mesh than the energies' moved an energy of adsorption by up to 0.02 eV (1.6%), a wider cell (where the site was the same) by 0.01 eV (1.1%), and more held layers by 0.05 eV (3.6%), where the percentages are of those energies' mean size. The film is taken to be this form of the crystal, though it may grow in another, or be amorphous.", "method": "Plane-wave PAW DFT in our DFT code. rev-vdW-DF2 made the structures and vibrations, from starts that learned potentials proposed, and r²SCAN+rVV10, optB88-vdW and RPBE are single points on those structures. optB88-vdW is close kin to rev-vdW-DF2, so their agreement shows little, and RPBE has no dispersion, so it binds large fragments too weakly. A star marks what is adsorbed. Each fragment is alone in its cell on a clean face, where a film that grows is crowded and rough. Energies are electronic, with no zero-point energy unless they say so. The slab is Al72Cu66, with its lowest 96 atoms held, in a cell of 1.48 nm² by 30 Å, with a dipole correction. Its k-mesh is 2×2 shifted for structures and 3×3 shifted for energies, which are extrapolated from a Gaussian smearing of 0.2 eV. Each energy had a search for lower electronic states. rev-vdW-DF2's also tested for a magnet, and the other methods have spin only where it found one. Wavenumbers are with the slab held still, so by the reduced mass the stretch of a bond to one of its atoms is too low, by up to about half where that atom is much the lighter. Reactants and products are each at their lowest found, and apart, from runs that aren't among those timed here. Free molecules and solids were relaxed in rev-vdW-DF2 too, in cells and meshes of their own, and each method has one cutoff for them and the slab. Atoms count as bonded within 1.22 times the sum of their covalent radii plus 0.1 Å, and hollows of different stacking aren't told apart.", "search": "The learned potential PET-MAD began 18 scans and 40 guesses with the bonds half made, and refined the lowest, which it also tried at 24 other places. Another learned potential climbed from 32 copies of the lowest tops. DFT tried 5 of the lowest paths, and a lower one may exist. Moves between sites and conformers are taken to be faster than the step. One calculator jumped between all these structures, which is the likely cause of any warning on its trajectory's energy.", "known_errors": ["Against 15 barriers of small molecules on Ru, Rh, Ir and NiAl, derived from measurements (three are those of functionals that match molecular beams, one of them RPBE), the mean absolute error was 0.41 eV (46% of the mean size) in rev-vdW-DF2, 0.50 (55%) in r²SCAN+rVV10, 0.35 (39%) in optB88-vdW and 0.16 (18%) in RPBE. On average rev-vdW-DF2 put the 7 from the gas 0.56 eV (77%) too low, the 5 splittings on the surface 0.29 eV (31%) too low and the 3 recombinations 0.28 eV (22%) too high. In rev-vdW-DF2, 29 differences between them of over 0.2 eV (0.87 on average) were 58% off, and 86% had the right sign. So rev-vdW-DF2 missed our pass mark (0.2 eV and 25%, with differences under 50% off and 85% right in sign). RPBE met it. Trends between faces are barely tested. No measured case had a halogen, a precursor or a large ligand, or was on Mo or a silicide.", "In all 26 whole reactions that were checked against tabulated enthalpies (of metal halides, carbonyls and RuO₄), all four methods put the way from the gaseous precursor to the film too far uphill, by a mean 1.6 to 1.9 eV a molecule (47% to 57% of the mean size). Their spread doesn't show this error, and how it's shared among the steps is unknown.", "A random 162 steps were searched again on PET-MAD alone, about three times as hard and from another seed. In rev-vdW-DF2 its top was over 0.1 eV lower (about 14% of a typical barrier) in 24, and that much higher in 11. Only 10 of the lower ones were converged saddles that lead to the products, and those were at most 0.5 eV lower.", "As a test of the program alone, VASP made r²SCAN+rVV10 single points on the same structures for 1099 steps of smaller fragments without spin. Its barriers differed from our DFT code's by a mean 0.004 eV (0.6% of their mean size), and by at most 0.03."], "outcome": "In DFT a rough band between a minimum of the reactants and one of the products showed no saddle above both, so the top is the highest minimum on it.", "top_above_the_reactants_eV": {"rev-vdW-DF2": 0.05, "r²SCAN+rVV10": 0.06, "optB88-vdW": 0.05, "RPBE": 0.06, "range": "0.01 eV, of values near zero (0.01 eV without RPBE)"}, "top_above_the_free_molecule_eV": {"rev-vdW-DF2": -1.92, "r²SCAN+rVV10": -2.09, "optB88-vdW": -2.04, "RPBE": -0.34, "range": "1.75 eV, 110% of their mean size (0.17 eV without RPBE)", "signs": "agree"}, "reaction_energy_eV": {"rev-vdW-DF2": -0.2, "r²SCAN+rVV10": 0.02, "optB88-vdW": -0.25, "RPBE": -0.38, "range": "0.40 eV, 188% of their mean size (0.27 eV without RPBE)", "signs": "too near zero to tell"}, "rates": {"about": "By transition-state theory, at kT/h over the highest in free energy of the top and the two sides, with no tunnelling, diffusion or count of equivalent paths. Where two fragments meet, a constant is per site, and is to be multiplied by both coverages. The adsorbate's atoms vibrate harmonically on a rigid slab, with imaginary modes and those under 50 cm⁻¹ raised to that, which understates the entropy of what is loosely bound.", "°C": [200, 300, 400], "forward": {"rev-vdW-DF2_zero_point_change_to_the_top_eV": 0.0, "rev-vdW-DF2_prefactor_over_the_top_at_300_°C_per_s": "1.7e+13", "log10_rate_constant_per_s": {"rev-vdW-DF2": [12.6, 12.8, 12.9], "r²SCAN+rVV10": [12.5, 12.7, 12.8], "optB88-vdW": [12.6, 12.8, 12.9], "RPBE": [12.5, 12.7, 12.9], "range": [0.1, 0.1, 0.1], "range_without_RPBE": [0.1, 0.1, 0.1]}}, "backward": {"rev-vdW-DF2_zero_point_change_to_the_top_eV": 0.03, "rev-vdW-DF2_prefactor_over_the_top_at_300_°C_per_s": "4.9e+12", "log10_rate_constant_per_s": {"rev-vdW-DF2": [9.7, 10.3, 10.7], "r²SCAN+rVV10": [11.8, 12.0, 12.2], "optB88-vdW": [9.2, 9.9, 10.3], "RPBE": [7.6, 8.6, 9.2], "range": [4.2, 3.4, 3.0], "range_without_RPBE": [2.6, 2.1, 1.9]}}, "from_the_gas": {"about": "Of an ideal gas that is trapped at every collision, and then either leaves or takes this step, on 15 sites a nm².", "collisions_per_site_and_s_at_10_Pa": [4900.0, 4500.0, 4100.0], "log10_chance_per_collision": {"rev-vdW-DF2": [0.0, 0.0, 0.0], "r²SCAN+rVV10": [0.0, 0.0, 0.0], "optB88-vdW": [0.0, 0.0, 0.0], "RPBE": [-2.8, -3.2, -3.4], "range": [2.8, 3.2, 3.4], "range_without_RPBE": [0.0, 0.0, 0.0]}}}, "in_rev-vdW-DF2": {"apart": {"Al(CH3CH(CH2)CH3)2I*": "Al to 1 Al and 1 Cu; C to 1 Al; I to 1 Al", "Al(CH3CH(CH2)CH3)I*": "Al to 2 Al and 1 Cu; I to 1 Al", "CH3CH(CH2)CH3*": "C to 1 Al"}, "along_the_path": {"before": {"eV_against_the_top_on_the_structures_mesh": 0.0, "parting_Al1–C2_Å": 2.41, "bonded": "Al to 1 Al and 1 Cu; C to 1 Al; I to 1 Al"}, "top": {"eV_against_the_top_on_the_structures_mesh": 0.0, "parting_Al1–C2_Å": 2.41, "bonded": "Al to 1 Al and 1 Cu; C to 1 Al; I to 1 Al"}, "after": {"eV_against_the_top_on_the_structures_mesh": -0.01, "parting_Al1–C2_Å": 3.34, "bonded": "Al to 1 Al and 1 Cu; C to 1 Al; I to 1 Al"}}, "at_the_top": {"bonds_to_the_slab_Å": {"Al1–Cu(s)": [2.36], "Al1–Al(s)": [2.74], "C2–Al(s)": [2.14], "I28–Al(s)": [2.81]}, "own_bonds_Å": {"Al1–C2": 2.41, "C2–C5": 1.55, "C5–C7": 1.53, "C5–C11": 1.53, "Al1–C15": 1.98, "C15–C18": 1.54, "C18–C20": 1.53, "C18–C24": 1.53, "Al1–I28": 2.75}, "bader_charge_e": -0.43, "bader_charges_e": {"Al1": 1.9, "C2": -0.78, "C5": 0.07, "C7": 0.01, "C11": 0.02, "C15": -0.66, "C18": 0.08, "C20": 0.03, "C24": 0.01, "I28": -0.75}, "work_function_eV": {"clean": 4.1, "with_it": 3.93}, "d_band_centre_of_the_bonded_atoms_when_clean_eV": -3.42, "largest_move_of_a_slab_atom_Å": 0.31, "wavenumbers_cm-1": "25 32 39 44 53 73 76 79 87 94 122 136 148 182 196 230 239 244 262 274 289 347 365 379 391 423 503 573 627 638 793 807 890 893 926 936 938 940 995 1002 1043 1054 1131 1147 1157 1169 1174 1210 1289 1291 1294 1298 1338 1344 1354 1360 1368 1389 1424 1428 1432 1435 1444 1445 1448 1451 2771 2808 2841 2908 2909 2914 2921 2927 2928 2962 2970 2976 2981 2990 2992 2995 3001 3005", "structure_Å": "Al1 0.00 0.00 2.20; C2 -1.13 -2.13 2.27; H3 -1.11 -1.48 3.18; H4 -2.19 -2.08 1.99; C5 -0.79 -3.54 2.80; H6 -0.80 -4.24 1.94; C7 0.61 -3.61 3.42; H8 0.87 -4.64 3.68; H9 1.38 -3.24 2.72; H10 0.66 -3.00 4.34; C11 -1.86 -4.02 3.79; H12 -1.89 -3.37 4.68; H13 -1.65 -5.05 4.13; H14 -2.86 -4.02 3.33; C15 1.18 0.03 3.79; H16 1.03 0.99 4.32; H17 0.83 -0.75 4.48; C18 2.68 -0.16 3.48; H19 2.79 -0.84 2.60; C20 3.43 -0.83 4.63; H21 3.01 -1.81 4.87; H22 3.37 -0.21 5.54; H23 4.50 -0.96 4.39; C24 3.33 1.17 3.11; H25 2.81 1.66 2.27; H26 4.39 1.04 2.83; H27 3.29 1.87 3.96; I28 -2.30 1.38 2.84; Cu(s) 0.43 0.48 -0.07; Al(s) -0.36 -1.93 0.29; Al(s) -1.61 1.93 0.17"}}, "notes": ["Whatever has over nine atoms other than H is in a wider cell than the rest. Each energy is taken against its own cell's clean slab.", "Another path has a saddle in rev-vdW-DF2, at +0.19 eV from this top.", "No barrier was sought between the gas and its adsorbed state."], "run_times": ["a search for a fragment's poses with the learned potential PET-MAD (166 atoms): 1,712 s on 16 vCPUs (AMD EPYC).", "a search for a step's saddles with the learned potential PET-MAD (166 atoms): 2,420 s on 16 vCPUs (Intel Xeon).", "rev-vdW-DF2 search for a saddle and its ends in our DFT code, with the learned potential PET-MAD choosing the steps, 2 runs (166 atoms): 658 to 3,431 s each on 16 vCPUs (AMD EPYC).", "rev-vdW-DF2 relaxation of a slab in our DFT code (138 atoms): 83 s on 16 vCPUs (AMD EPYC).", "rev-vdW-DF2 single point on a slab in our DFT code, with a search for lower electronic states, 3 runs (138 to 166 atoms): 58 to 892 s each on 16 vCPUs (AMD EPYC, Intel Xeon).", "r²SCAN+rVV10 single point on a slab in our DFT code, with a search for lower electronic states, 2 runs (138 to 166 atoms): 301 to 311 s each on 16 vCPUs (AMD EPYC).", "optB88-vdW single point on a slab in our DFT code, with a search for lower electronic states, 2 runs (138 to 166 atoms): 116 to 238 s each on 16 vCPUs (AMD EPYC, Intel Xeon).", "RPBE single point on a slab in our DFT code, with a search for lower electronic states, 2 runs (138 to 166 atoms): 166 to 349 s each on 16 vCPUs (Intel Xeon).", "searches for saddles and their ends with a learned potential, and not DFT (166 atoms): 17 s on one shared H100.", "rev-vdW-DF2 force constants of an adsorbate by finite differences in our DFT code, 5 runs (166 atoms): 1,138 to 1,597 s each on 16 vCPUs (AMD EPYC, Intel Xeon)."]}